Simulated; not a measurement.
{"formula": "Mg2Cr3O8", "space_group": "P-1", "property": "band gap", "method": {"name": "HSE06, without phonons or spin–orbit coupling", "program": "dft", "known_error": "In our tests on 44 magnetic insulators of 3d metals, HSE06 missed the measured gap, mostly an edge of absorption, by 0.7 eV on average, and was usually too wide."}, "notes": ["The least direct gap is taken within one spin.", "HSE06 can hold up moments and open a false gap in a compound that is really a metal, as many with one d electron or a mixed valence are.", "Coordinates of k are in the reciprocal axes of the conventional cell.", "The remaining notes are on the crystal's structure and ground state.", "r²SCAN+U can choose the wrong magnetic order, or give one to a crystal that really has none.", "With a U, an order of the d orbitals can distort a crystal far more than it really does."], "caution": "The crystal's structure or ground state is in some doubt; see the notes after the results.", "structure": {"cell": {"a": 4.902, "b": 5.647, "c": 5.796, "alpha": 111.83, "beta": 91.23, "gamma": 113.61}, "sites": [["Mg", "2i", 0.1871, 0.4284, 0.6692], ["Cr", "1a", 0, 0, 0], ["Cr", "2i", 0.4986, 0.978, 0.2538], ["O", "2i", 0.076, 0.7985, 0.1584], ["O", "2i", 0.0869, 0.7681, 0.6884], ["O", "2i", 0.4409, 0.2204, 0.0841], ["O", "2i", 0.4586, 0.2205, 0.5828]], "relaxed_in": "r²SCAN+U (U = 1 eV on Cr)", "starting_structure": "a calculated one from the Alexandria database"}, "values": {"band_gap_eV": 2.0, "gap_type": "indirect, but nearly direct", "valence_top_at": "zone-boundary point k = (0.5, 0, 0)", "conduction_bottom_at": "Γ", "least_direct_gap_eV": 2.03, "least_direct_gap_at": "zone-boundary point k = (0.5, 0, 0)", "sizes_of_the_largest_moments_within_atomic_spheres_μB": {"Cr": 1.75}}, "ground_state": {"method": "r²SCAN+U", "program": "dft", "energy_above_hull_meV_per_atom": 88, "band_gap_eV": 0.5, "magnetic_order": "ferromagnetic", "kind_of_order_is_decided_in_this_method": false}, "notes_on_the_results": {"notes": ["Both edges belong to the majority spin.", "The remaining notes are on the crystal's structure and ground state.", "The crystal's relaxation began in space group C2/m with 13 atoms in the primitive cell, and didn't keep that symmetry.", "Another structure of this formula, one from the Materials Project in space group P6_3mc, lies 16 meV per atom below the crystal.", "The magnetic order is undecided, since the lowest states are too close to rank with confidence.", "The gap depends on the order: in r²SCAN+U and on the same k-points, another state, with opposed spins and no net moment, has a gap that is 0.19 eV wider."]}, "run_times": {"this_property": ["HSE06 single point with band energies (13 atoms, 64 k-points, bands at 2 k-points, spin-polarised): 43 s on 16 vCPUs (Intel Xeon)."]}}